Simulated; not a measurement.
{"formula": "ScZrNi", "space_group": "Pnma", "property": "electric field gradients and quadrupole couplings", "method": {"name": "r²SCAN", "program": "our DFT code", "known_error": "In our tests on 74 crystals, 83 quadrupole couplings of various elements lay typically 10% from the measured ones, and within 25% four times in five, though small ones can be far off."}, "notes": ["The gradients are for atoms at rest. Vzz is the tensor's principal value of largest size. A coupling is the size of eQVzz/h, for the isotope's tabulated quadrupole moment Q (Stone, IAEA, INDC(NDS)-0833, 2021).", "The gradient at Ni is less sure than the known error says. In our repeats of gradients over 0.3 × 10²¹ V/m² that passed our other checks, our DFT code's and VASP's sizes differed by over a quarter at 17 of 48 sites of Ni and 12 of 44 of Ir, against 4% of all others."], "caution": "Some of these results are doubtful; see the notes after them.", "structure": {"cell": {"a": 6.459, "b": 4.546, "c": 7.69}, "sites": [["Sc", "4c", 0.0167, 0.25, 0.1752], ["Zr", "4c", 0.1489, 0.25, 0.5893], ["Ni", "4c", 0.2602, 0.25, 0.9146]], "relaxed_in": "r²SCAN", "starting_structure": "a guess, made by putting other elements into another crystal's structure, and relaxing or resizing it with learned potentials"}, "values": {"sites": {"Sc": {"Vzz_1e21_V_per_m2": -1.43, "asymmetry": 0.16, "Vzz_axis": "at 39° to its shortest bond (to Ni)", "isotope": "45Sc", "quadrupole_coupling_size_MHz": 7.62, "highest_NQR_line_MHz": 1.63}, "Zr": {"Vzz_1e21_V_per_m2": 4.89, "asymmetry": 0.38, "isotope": "91Zr", "quadrupole_coupling_size_MHz": 20.8, "highest_NQR_line_MHz": 6.08}, "Ni": {"Vzz_1e21_V_per_m2": 4.48, "asymmetry": 0.21, "isotope": "61Ni", "quadrupole_coupling_size_MHz": 17.5, "highest_NQR_line_MHz": 8.84}}}, "ground_state": {"method": "r²SCAN", "program": "our DFT code", "energy_above_hull_meV_per_atom": 0, "magnetic_order": "none"}, "notes_on_the_results": {"notes": ["At Zr and Ni, a coarser mesh of k-points may change the gradient by up to a quarter, or by 0.04 × 10²¹ V/m² where it is small."]}, "run_times": {"this_property": ["Our DFT code, r²SCAN single point with electric field gradients, 2 runs (12 atoms): 10 s (400 k-points) and 25 s (840 k-points) on 16 vCPUs."]}}